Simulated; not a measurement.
{"formula": "Y2PtAu", "space_group": "Amm2", "property": "orbital make-up of the electronic states", "method": {"name": "r²SCAN, with Löwdin's projections of the states", "program": "our DFT code", "known_error": "In our tests on 61 crystals, our DFT code and VASP agreed within 0.05 eV on a centre and 1 point on a share nine times in ten, but another choice of orbitals often changes a share by 10 to 60% of itself, and typically moves a centre by 0.1 eV, or by 0.3 for an early metal's d and 0.7 for a metal's p."}, "notes": ["Our DFT code projects the states on free atoms' orbitals, made orthogonal by Löwdin's method, and our own script averages over energy, so counts and shares are approximate.", "A shell's centre is the mean energy of the middle 80% of its filled states, over all its element's atoms, and its marks are the means around their 10% and 90% points. Its count includes its share of the bonds, so a formally empty shell has one too.", "Energies are from the Fermi level, and states are counted down to −12 eV, or −17 for Y 4d. A shell may have gaps between its marks, so its centre is a mean and needn't be a level. Weight in a distant band can pull a mark far out, and the centre too.", "Densities of states are of both spins, and are converged to about 5%, except beside narrow peaks and in dips. Those at the Fermi level are averaged over about 0.1 eV, so beside a steep edge they take in its tail.", "The rest of the states lies in shells that aren't named, such as most elements' outer s, or in no orbital, as between the atoms. Most metals' empty p shells aren't projected on, so their neighbours' counts and shares take in part of that weight.", "The d shell of Y is wide enough to take in part of the neighbours' states, so its weight in the filled states and at the Fermi level can be too high.", "These states are calculated without spin–orbit coupling, which would split Au 5d and Pt 5d."], "caution": "The crystal's structure or ground state is in some doubt; see the notes after the results.", "structure": {"cell": {"a": 4.563, "b": 3.78, "c": 10.643}, "sites": [["Y", "2a", 0, 0, 0], ["Y", "2b", 0.5, 0, 0.2758], ["Pt", "2a", 0, 0, 0.7264], ["Au", "2b", 0.5, 0, 0.5524]], "relaxed_in": "r²SCAN", "starting_structure": "a calculated one from the Alexandria database"}, "values": {"filled_shells": {"Y 4d": {"electrons_per_atom": 2.0, "centre_eV": -2.54, "lower_mark_eV": -5.7, "upper_mark_eV": -0.3}, "Pt 5d": {"electrons_per_atom": 9.0, "centre_eV": -3.26, "lower_mark_eV": -4.6, "upper_mark_eV": -2.5}, "Au 5d": {"electrons_per_atom": 9.5, "centre_eV": -5.4, "lower_mark_eV": -5.8, "upper_mark_eV": -4.0}}, "states_at_the_fermi_level_per_eV_per_atom": 0.57, "mean_states_per_eV_per_atom_in_ranges_from_the_fermi_level": {"−1.5 to 0 eV": 0.46, "−0.3 to 0 eV": 0.62, "0 to 0.3 eV": 0.64, "0 to 1.5 eV": 0.68}, "shares_at_the_fermi_level_percent": {"Y 4d": 65, "Pt 5d": 4, "Au 5d": 2, "the rest": 29}, "states_at_the_fermi_level_per_eV_per_atom_of_its_element": {"Y 4d": 0.74, "Pt 5d": 0.093, "Au 5d": 0.043}}, "ground_state": {"method": "r²SCAN", "program": "our DFT code", "energy_above_hull_meV_per_atom": 10, "magnetic_order": "none"}, "notes_on_the_results": {"notes": ["Within 1.5 eV of the Fermi level the density of states, per eV and atom and averaged over about 0.1 eV, is highest (0.86) at the upper end of that range. Within 1.5 eV of the Fermi level it is lowest (0.17) at the lower end of that range.", "The remaining notes are on the crystal's structure and ground state.", "The crystal lies 10 meV per atom above another structure of this formula, one from Alexandria in space group P2_1/m."]}, "run_times": {"this_property": ["Our DFT code, r²SCAN single point with density of states (4 atoms, 800 k-points, 4,860-point k-mesh for the density of states): 36 s on 16 vCPUs (Intel Xeon)."]}}